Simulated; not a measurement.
{"formula": "YTiBO5", "space_group": "C2/c", "property": "relaxed structure and formation energy", "method": {"name": "r²SCAN", "program": "dft", "known_error": "On oxides and halides in our tests, it missed measured formation enthalpies by 0.07 eV per atom and volumes by 1% on average. Its competing phases and elements may have used any of our builds. Put on one zero, their energies agreed within 0.13 meV per atom in nine of ten, but about one magnetic run in fifty ended in another state."}, "notes": ["A learned potential took the relaxation's first steps, and DFT finished it. No distortion of lower symmetry was looked for, except any that an order of spins or orbitals brings, so the crystal may be unstable against one.", "The hull is built from a list of measured and predicted phases of these elements, in the same method. Most of those were relaxed by a learned potential and then loosely by DFT, which in a few left the potential's cell as it was.", "In our tests the cohesive energies of 22 transition metals missed by 0.4 eV per atom on average, and a compound carries its elements' errors in proportion.", "A label such as O1 counts that element's sites, in the structure's order.", "Our list of phases has no other structure of this formula, so none was compared.", "In a wide-gap oxide of Ti, V, Nb, Ta, Mo or W, the gap in r²SCAN is typically 0 to 15% below the measured edge of absorption, by our tests."], "values": {"formation_energy_eV_per_atom": -3.279, "energy_above_hull_meV_per_atom": 79, "cohesive_energy_eV_per_atom": 6.93, "band_gap_eV": 3.17, "gap_is_direct": false, "least_direct_gap_eV": 3.21, "density_g_per_cm3": 4.61, "volume_Å3_per_atom": 10.25, "magnetic_order": "none", "dimensions_of_bonding": 3, "is_polar": false, "nearest_neighbours_Å": {"B–O": 1.49, "Ti–O": 1.83, "Y–O": 2.17}, "neighbours": {"Y": "9 O (7 at 2.17 to 2.61 and 2 at 2.98 Å) [2 more O at 3.49 Å]", "Ti": "6 O (2 at 1.83, 2 at 2.00 and 2 at 2.02 Å) [TiO₆ octahedron, uneven bonds, angles 87 to 93°]", "B": "4 O (2 at 1.49 and 2 at 1.51 Å)", "O1": "2 Ti at 1.83 Å (136° apart) and 1 Y at 2.17 Å", "O2": "1 B at 1.49 Å, 1 Ti at 2.02 Å (B–O–Ti 128°) and 2 Y at 2.35 and 2.61 Å", "O3": "1 B at 1.51 Å, 1 Ti at 2.00 Å (B–O–Ti 141°) and 2 Y at 2.27 and 2.98 Å"}, "shortest_distances_of_other_pairs_Å": {"Y–B": 2.84, "Y–Ti": 3.22, "Ti–Ti": 3.39, "Y–Y": 3.95}, "lowest_mixture_of_other_formulas": [{"formula": "YBO3", "space_group": "Cmcm", "share_of_atoms": 0.625, "formation_energy_eV_per_atom": -3.377, "structure_is_from": "the Materials Project"}, {"formula": "TiO2", "space_group": "I4_1/amd", "share_of_atoms": 0.375, "formation_energy_eV_per_atom": -3.326, "structure_is_from": "the Materials Project"}], "energy_above_that_mixture_meV_per_atom": 79}, "structure": {"cell": {"a": 6.247, "b": 8.375, "c": 6.775, "beta": 112.21}, "sites": [["Y", "4e", 0, 0.3424, 0.25], ["Ti", "4a", 0, 0, 0], ["B", "4e", 0, 0.6815, 0.25], ["O", "4e", 0, 0.0827, 0.25], ["O", "8f", 0.1044, 0.2181, 0.6277], ["O", "8f", 0.1717, 0.4279, 0.909]], "relaxed_in": "r²SCAN", "before_relaxation": {"source": "a calculated one from the Alexandria database", "space_group": "C2/c", "cell": {"a": 6.309, "b": 8.449, "c": 6.858, "beta": 112.45}, "sites": [["Y", "4e", 0, 0.3415, 0.25], ["Ti", "4a", 0, 0, 0], ["B", "4e", 0, 0.681, 0.25], ["O", "4e", 0, 0.0816, 0.25], ["O", "8f", 0.1034, 0.2189, 0.6275], ["O", "8f", 0.1719, 0.4286, 0.9075]]}}, "notes_on_the_results": {"notes": ["Through its 9 O, Y shares edges with 4 Y, 4 Ti and 3 B, and corners with 2 Ti and 2 B. Through its 6 O, Ti shares edges with 4 Y, and corners with 2 Y, 2 Ti (Ti–O–Ti 136°) and 4 B. Through its 4 O, B shares edges with 3 Y, and corners with 2 Y and 4 Ti.", "The formation energy is relative to hcp Y (ferromagnetic in r²SCAN, unlike the real metal; the moments lower that metal by about 40 meV per Y atom), ω-Ti (lower in r²SCAN than its usual form), α-rhombohedral B and O₂ molecules.", "The TiO₂ in the mixture lies 14 meV per atom below its usual form, which is in space group P4_2/mnm (COD 9001681).", "No moments survive from a start with parallel spins.", "The band gap is indirect, from a point near k = (0.25, 0, −0.11) to Γ. At their nearest, the two edges' k-points lie 0.25 Å⁻¹ apart. The least direct gap lies at Γ. Here k is in the reciprocal axes of the conventional cell."]}, "run_times": {"relaxation_and_ground_state": ["The learned potential PET-MAD, first guess at the structure, which DFT may not use (16 atoms): 14 s on 4 vCPUs (AMD EPYC).", "r²SCAN single point (16 atoms, 63 k-points, spin-polarised): 8 s on 4 vCPUs (AMD EPYC).", "r²SCAN single point (16 atoms, 245 k-points): 8 s on 16 vCPUs (AMD EPYC).", "r²SCAN relaxation (16 atoms, 63 k-points, 5 steps): 8 s on 16 vCPUs (AMD EPYC).", "r²SCAN single point with band energies (16 atoms, 63 k-points, bands at 115 k-points): 7 s on 16 vCPUs (AMD EPYC).", "r²SCAN single point with band energies (16 atoms, 63 k-points, bands at 15 k-points): 8 s on 4 vCPUs (AMD EPYC).", "Together these used 8.1 vCPU-minutes."]}}